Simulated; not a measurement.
{"step": "MoHCp(CO)3* → MoCp(CO)3* + H*", "covered_by": "NH*, 16 in the cell, or 9.1 a nm²", "abbreviations": {"Cp": "cyclopentadienyl, C5H5"}, "face": "Mo(110)", "about": "Part of a network of reactions for the thermal atomic layer deposition of Mo on itself. The slab was cut from the crystal at rev-vdW-DF2's lattice (a = 3.149 Å), and is 6.7 Å thick, with its lowest 50% of atoms held. In rev-vdW-DF2's tests of this slab with Cl, CO and an adatom, a finer k-mesh than the energies' moved an energy of adsorption by up to 0.03 eV (1.5%), a wider cell (where the site was the same) by 0.02 eV (0.8%), and more held layers by 0.02 eV (0.9%), where the percentages are of those energies' mean size. ", "method": "Plane-wave PAW DFT in our DFT code. rev-vdW-DF2 made the structures and vibrations, from starts that learned potentials proposed, and r²SCAN+rVV10, optB88-vdW and RPBE are single points on those structures. optB88-vdW is close kin to rev-vdW-DF2, so their agreement shows little. RPBE has no dispersion, so it binds large fragments too weakly, to the slab and to each other. A star marks what is adsorbed. Energies are electronic, with no zero-point energy unless they say so. PET-MAD ran with D3 dispersion. The slab is Mo100, with its lowest 50 atoms held, in a cell of 1.75 nm² by 25 Å, with a dipole correction. Its k-mesh is 2×2 shifted for structures and 3×3 for energies, which are extrapolated from a Gaussian smearing of 0.2 eV. Each energy had a search for lower electronic states. rev-vdW-DF2's also tested for a magnet, and the other methods have spin only where it found one. In a bond or a structure the slab's atoms are marked (s) and the layer's (l), and z is from the slab's highest atom under the layer alone. Atoms count as bonded within 1.22 times the sum of their covalent radii plus 0.1 Å, and hollows of different stacking aren't told apart. Wavenumbers are with the slab held still, so by the reduced mass the stretch of a bond to one of its atoms is too low, by up to about half where that atom is much the lighter. The layer is held still too, so the stretch of a heavy atom's bond to one of its light atoms can be several times too low. The layer's copies are spectators, and whatever the equation names is added to them. Every structure has that same count, which stay whole on the slab but are arranged anew, and its energy is taken against the layer alone, as its own search arranged it, which needn't be the lowest way. What is added can squeeze the spectators into the rest of a small cell, which can cost more than on a wide face at this coverage. Only a metal atom that is added, bare or in a complex, may bond to spectators, and not if one of its ligands is their like. Any other bond to one counts as another species, and so as another step. Whether such a layer would form, or last at a process's temperature, isn't tested here. Each reactant and product is at its lowest found, in a cell of its own with the whole layer. But MoHCp(CO)3* was sought by landing the free molecule, so a lower form may lie behind a barrier. A path may pass through such a form, and the values still count from the given one.", "the_layer_alone_in_rev-vdW-DF2": {"copies_by_their_bonds": {"N to 3 Mo": 11, "N to 4 Mo": 5}}, "search": "The learned potential PET-MAD began 18 scans and 40 guesses with the bonds half made, tried tops in 64 further arrangements of the spectators, and refined the lowest. DFT tried 3 of its lowest paths, and a lower one may exist. Moves between sites, of the spectators too, are taken to be faster than the step.", "known_errors": ["Against 15 barriers of small molecules on Ru, Rh, Ir and NiAl, derived from measurements (three are those of functionals that match molecular beams, one of them RPBE), the mean absolute error was 0.41 eV (46% of the mean size) in rev-vdW-DF2, 0.50 (55%) in r²SCAN+rVV10, 0.35 (39%) in optB88-vdW and 0.16 (18%) in RPBE. On average rev-vdW-DF2 put the 7 from the gas 0.56 eV (77%) too low, the 5 splittings on the surface 0.29 eV (31%) too low and the 3 recombinations 0.28 eV (22%) too high. In rev-vdW-DF2, 29 differences between them of over 0.2 eV (0.87 on average) were 58% off, and 86% had the right sign. So rev-vdW-DF2 missed our pass mark (0.2 eV and 25%, with differences under 50% off and 85% right in sign). RPBE met it. Trends between faces are barely tested. No measured case had a halogen, a precursor or a large ligand, or was on Mo or a silicide.", "In all 26 whole reactions that were checked against tabulated enthalpies (of metal halides, carbonyls and RuO₄), all four methods put the way from the gaseous precursor to the film too far uphill, by a mean 1.6 to 1.9 eV a molecule (47% to 57% of the mean size). Their spread doesn't show this error, and how it's shared among the steps is unknown.", "That check is of clean faces. Among spectators only two values were checked, water's binding among O on Ru and CO's barrier to burning among O on Rh (with 0.44 of a layer, against the measured 0.5), and the mean absolute error was 0.18 eV (20% of the mean size) in rev-vdW-DF2, 0.33 (37%) in r²SCAN+rVV10, 0.18 (21%) in optB88-vdW and 0.27 (30%) in RPBE. These are too few for a pass.", "A lower arrangement may exist. A fragment that is no step's reactant has seldom had such a start.", "Of 161 random states and tops on covered faces, a search twice as long from another seed found one lower by over 0.1 eV for 29 (18%), by 1.12 eV at most, and only a higher one for 25. It found one for 1 of the 2 that had none.", "In 14 random cases with no spin in the narrower cells, VASP's r²SCAN+rVV10 gave the saddles' heights over their two ends within 0.008 eV of this program's on average (1.0% of their mean size), and 0.04 eV at worst."], "outcome": "In DFT a rough band between a minimum of the reactants and one of the products showed no saddle above both, so the top is the highest minimum on it.", "top_above_the_reactants_eV": {"covered": {"rev-vdW-DF2": 0.28, "r²SCAN+rVV10": 0.22, "optB88-vdW": 0.29, "RPBE": 0.4, "range": "0.18 eV, 61% of their mean size (0.07 eV without RPBE)"}, "clean": {"rev-vdW-DF2": 0.01, "r²SCAN+rVV10": 0.01, "optB88-vdW": 0.01, "RPBE": 0.01}}, "top_above_the_free_molecule_eV": {"covered": {"rev-vdW-DF2": -4.01, "r²SCAN+rVV10": -4.59, "optB88-vdW": -3.67, "RPBE": -0.71, "range": "3.88 eV, 120% of their mean size (0.92 eV without RPBE)", "signs": "agree"}, "clean": {"rev-vdW-DF2": -5.47, "r²SCAN+rVV10": -5.97, "optB88-vdW": -5.22, "RPBE": -2.88}}, "rise_of_the_top_from_the_clean_face_eV": {"rev-vdW-DF2": 1.46, "r²SCAN+rVV10": 1.38, "optB88-vdW": 1.55, "RPBE": 2.18, "range": "0.80 eV, 49% of their mean size (0.17 eV without RPBE)", "signs": "agree"}, "entrance": "PET-MAD pressed the molecule through the layer onto the slab and lifted it off in several ways, and DFT relaxed only the highest point of the lowest one or two, with the height of its centre held and springs that keep its bonds from stretching far, which can raise it. A point whose layer then moved by over 0.8 Å is passed over, so the easiest way in may be lower. It lay 3.5 Å from the slab, and at -0.32 eV against the free molecule in rev-vdW-DF2. So no clear barrier over the gas was seen, but the potential may hide one further in. The layer moved by up to 0.5 Å in that relaxation, so a point further in may lie higher.", "rates": {"about": "By transition-state theory, at kT/h over the highest in free energy of the top and the two sides, with no tunnelling, diffusion or count of equivalent paths. Where two fragments meet, a constant is per site, and is to be multiplied by both coverages. The adsorbate's atoms vibrate harmonically on a rigid slab, with imaginary modes and those under 50 cm⁻¹ raised to that, which understates the entropy of what is loosely bound. They leave out the layer's own vibrations and the entropy of its arrangements. The products apart have no energy here, so no rise to them is counted.", "°C": [200, 300, 400], "forward": {"rev-vdW-DF2_zero_point_change_to_the_top_eV": -0.03, "rev-vdW-DF2_prefactor_over_the_top_at_300_°C_per_s": "1.9e+13", "log10_rate_constant_per_s": {"rev-vdW-DF2": [10.6, 11.2, 11.6], "r²SCAN+rVV10": [11.2, 11.6, 12.0], "optB88-vdW": [10.5, 11.1, 11.5], "RPBE": [9.3, 10.1, 10.6], "range": [1.9, 1.5, 1.4], "range_without_RPBE": [0.7, 0.5, 0.5]}}, "from_the_gas": {"about": "Of an ideal gas that is trapped at every collision, and then either leaves or takes this step, on 15 sites a nm². It assumes a free way to where the path begins, which may be a ready hole in the layer, so the real chance may be orders of magnitude lower.", "collisions_per_site_and_s_at_10_Pa": [5100.0, 4700.0, 4300.0], "log10_chance_per_collision_if_the_way_in_is_free": {"rev-vdW-DF2": [0.0, 0.0, 0.0], "r²SCAN+rVV10": [0.0, 0.0, 0.0], "optB88-vdW": [0.0, 0.0, 0.0], "RPBE": [-0.4, -1.5, -2.3], "range": [0.4, 1.5, 2.3], "range_without_RPBE": [0.0, 0.0, 0.0]}}}, "in_rev-vdW-DF2": {"apart": {"MoHCp(CO)3*": "Mo to 4 Mo; C to 3 Mo (×3); O to 1 Mo (×3); H to 2 Mo"}, "along_the_path": {"before": {"eV_against_the_top_on_the_structures_mesh": -0.11, "parting_Mo1–H18_Å": 1.99, "bonded": "Mo to 4 Mo; C to 4 Mo; O to 2 Mo; C to 3 Mo (×2); O to 1 Mo (×2); H to 2 Mo"}, "top": {"eV_against_the_top_on_the_structures_mesh": 0.0, "parting_Mo1–H18_Å": 2.87, "bonded": "Mo to 4 Mo; C to 3 Mo (×3); O to 2 Mo (×2); O to 1 Mo; H to 3 Mo"}, "after": {"eV_against_the_top_on_the_structures_mesh": 0.0, "parting_Mo1–H18_Å": 2.87, "bonded": "Mo to 4 Mo; C to 3 Mo (×3); O to 2 Mo (×2); O to 1 Mo; H to 3 Mo"}}, "at_the_top": {"bonds_to_the_slab_Å": {"Mo1–Mo(s)": [2.76, 2.89, 2.96, 3.27], "C12–Mo(s)": [2.09, 2.1, 2.48], "O13–Mo(s)": [2.16, 2.23], "C14–Mo(s)": [2.13, 2.19, 2.39], "O15–Mo(s)": [2.3], "C16–Mo(s)": [2.23, 2.34, 2.36], "O17–Mo(s)": [2.2, 2.51], "H18–Mo(s)": [1.89, 1.9, 2.13]}, "own_bonds_Å": {"Mo1–C2": 2.33, "Mo1–C4": 2.35, "C2–C4": 1.42, "Mo1–C6": 2.37, "C4–C6": 1.43, "Mo1–C8": 2.36, "C6–C8": 1.43, "Mo1–C10": 2.32, "C2–C10": 1.43, "C8–C10": 1.42, "Mo1–C12": 2.16, "C12–O13": 1.35, "Mo1–C14": 2.23, "C14–O15": 1.28, "Mo1–C16": 1.98, "C16–O17": 1.32}, "bader_charge_e": -3.04, "bader_charges_e": {"Mo1": 1.21, "C2": -0.12, "C4": -0.12, "C6": -0.14, "C8": -0.11, "C10": -0.12, "C12": -0.2, "O13": -1.09, "C14": -0.01, "O15": -1.1, "C16": -0.07, "O17": -1.11}, "work_function_eV": {"the_layer_alone": 3.08, "with_it": 3.17}, "wavenumbers_cm-1": "45 57 85 125 143 161 176 217 286 289 315 317 328 338 340 350 384 388 407 426 462 473 509 559 585 591 594 778 795 813 820 824 884 886 995 998 1044 1050 1092 1109 1207 1245 1269 1279 1284 1350 1351 1412 1416 3128 3134 3146 3149 3158", "to_the_nearest_spectators_Å": ["O15–N(l) 2.57", "O17–N(l) 2.62", "O13–N(l) 2.66"], "structure_Å": "Mo1 0.00 0.00 2.07; C2 0.69 0.70 4.18; H3 1.42 1.50 4.25; C4 -0.72 0.85 4.14; H5 -1.25 1.80 4.18; C6 -1.30 -0.45 4.00; H7 -2.37 -0.66 3.91; C8 -0.25 -1.40 3.95; H9 -0.35 -2.47 3.81; C10 0.99 -0.70 4.06; H11 1.98 -1.14 4.04; C12 0.06 -1.93 1.10; O13 0.25 -3.19 1.56; C14 -0.66 2.03 1.43; O15 -0.28 3.06 2.09; C16 1.85 0.30 1.41; O17 3.12 0.32 1.76; H18 -2.64 -0.19 0.97; Mo(s) -1.46 -1.17 -0.13; Mo(s) -2.16 1.39 0.04; Mo(s) 1.46 -1.15 -0.24; Mo(s) 0.56 1.37 -0.26; Mo(s) -1.07 -3.83 -0.03; Mo(s) 1.67 -3.88 -0.01; Mo(s) -0.52 3.91 -0.04; Mo(s) 3.17 1.49 -0.10; Mo(s) 4.24 -1.04 -0.03; Mo(s) -4.12 -1.27 -0.12; N(l) -1.85 4.85 1.16; N(l) 4.55 2.43 1.12; N(l) 1.54 -5.49 1.22"}}, "doubts": ["Some of these results are doubtful; see the notes after them."], "notes_on_the_results": {"doubts": ["In rev-vdW-DF2 1 of 6 starts of MoHCp(CO)3* didn't stay as they were. The lowest of those became MoHCp(CO)2* + CO*, 0.17 eV below the given state, which may be short-lived.", "On PET-MAD 12 of 56 starts of MoHCp(CO)3* broke up, so it may split where it reaches the slab, as most of those starts put it in a ready hole in the layer. Its state is only the lowest that stayed whole.", "In rev-vdW-DF2 1 of 4 starts of MoHCp(CO)3* on the clean face didn't stay as they were. The lowest of those became MoCp(CO)3* + H*, 1.11 eV below the given state, which may be short-lived.", "On PET-MAD 49 of 112 starts of MoHCp(CO)3* on the clean face broke up, so it may split as it lands. Its state is only the lowest that stayed whole.", "Another path has a saddle in rev-vdW-DF2, at +0.12 eV from this top."]}, "run_times": ["a search for a fragment's layers with the learned potential PET-MAD (158 atoms): 1,638 s on 16 vCPUs (AMD EPYC).", "anneals by molecular dynamics, and relaxations with a learned potential, and not DFT (132 atoms): 91 s on one shared H100.", "relaxations with a learned potential, and not DFT (132 atoms): 2 s on one shared H100.", "rev-vdW-DF2 relaxation of a slab in our DFT code, 4 runs (132 atoms): 108 to 165 s each on 16 vCPUs (AMD EPYC).", "rev-vdW-DF2 single point on a slab in our DFT code, with a search for lower electronic states, 3 runs (132 atoms): 90 to 723 s each on 16 vCPUs (AMD EPYC).", "a search for a fragment's poses with the learned potential PET-MAD (118 atoms): 1,747 s on 16 vCPUs (AMD EPYC).", "a search for a step's saddles with the learned potential PET-MAD, 2 runs (118 to 150 atoms): 792 to 3,435 s each on 16 vCPUs (AMD EPYC, Intel Xeon).", "a search for a fragment's poses among spectators with the learned potential PET-MAD (150 atoms): 2,312 s on 16 vCPUs (Intel Xeon).", "rev-vdW-DF2 search for a saddle and its ends in our DFT code, with the learned potential PET-MAD choosing the steps (150 atoms): 4,498 s on 16 vCPUs (Intel Xeon).", "r²SCAN+rVV10 single point on a slab in our DFT code, with a search for lower electronic states, 2 runs (132 to 150 atoms): 503 to 1,117 s each on 16 vCPUs (AMD EPYC, Intel Xeon).", "optB88-vdW single point on a slab in our DFT code, with a search for lower electronic states, 2 runs (132 to 150 atoms): 181 to 194 s each on 16 vCPUs (AMD EPYC, Intel Xeon).", "RPBE single point on a slab in our DFT code, with a search for lower electronic states, 2 runs (132 to 150 atoms): 125 to 142 s each on 16 vCPUs (AMD EPYC).", "a run of our DFT code that needed more memory (150 atoms): 392 s on 16 vCPUs (AMD EPYC).", "rev-vdW-DF2 single point on a slab in our DFT code, with a search for lower electronic states (150 atoms): 304 s on 32 vCPUs (AMD EPYC).", "rev-vdW-DF2 force constants of an adsorbate by finite differences in our DFT code, 3 runs (150 atoms): 1,330 to 1,624 s each on 16 vCPUs (AMD EPYC)."]}